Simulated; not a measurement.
{"formula": "Gd2Mo3O12", "space_group": "P-42_1m", "property": "a calculation that gave no result", "of": {"calculation": "piezoelectricity"}, "method": {"name": "piezoelectricity, for the crystal as relaxed in r²SCAN", "program": "dft"}, "notes": ["Perturbation theory here doesn't take r²SCAN with spin. So this calculation moves atoms for the vibrations and the Born charges, and takes the electronic permittivity from HSE06, or failing that from PBEsol. It also repeats the whole in PBEsol, for comparison.", "The remaining notes are on the crystal's structure and ground state.", "A real form can lie above another if it is made at high pressure or temperature. DFT can also misrank two forms, as r²SCAN puts rutile above anatase, and hcp Co above bcc.", "In a wide-gap oxide of Ti, V, Nb, Ta, Mo or W, the gap in r²SCAN is typically 0 to 15% below the measured edge of absorption, by our tests.", "r²SCAN can choose the wrong magnetic order, or give one to a crystal that really has none."], "caution": "The crystal's structure or ground state is in some doubt; see the notes after the results.", "structure": {"cell": {"a": 7.436, "c": 10.67}, "sites": [["Gd", "4e", 0.1874, 0.6874, 0.2616], ["Mo", "2a", 0, 0, 0], ["Mo", "4e", 0.2075, 0.7075, 0.6445], ["O", "4e", 0.1952, 0.6952, 0.4807], ["O", "4e", 0.3725, 0.8725, 0.6899], ["O", "8f", 0.0021, 0.2255, 0.7038], ["O", "8f", 0.0404, 0.8113, 0.0958]], "relaxed_in": "r²SCAN", "starting_structure": "a calculated one from the Materials Project"}, "ground_state": {"method": "r²SCAN", "program": "dft", "energy_above_hull_meV_per_atom": 10, "magnetic_order": "antiferromagnetic", "kind_of_order_is_decided_in_this_method": false}, "notes_on_the_results": {"notes": ["The electrons settled in another magnetic state.", "The remaining notes are on the crystal's structure and ground state.", "The crystal lies 10 meV per atom above another structure of this formula, a measured one (COD 4002087) in space group C2/c.", "The magnetic order is undecided, since the lowest states are too close to rank with confidence."]}, "run_times": {"this_calculation": ["r²SCAN finite-difference Γ-point phonons with their ground state (34 atoms, 3×3×3 k-mesh, spin-polarised): 76 min on 16 vCPUs (AMD EPYC).", "r²SCAN single point with Berry-phase polarisation, 58 runs (34 atoms, spin-polarised): from 2.6 min (3×3×3 k-mesh) to 23 min (48 k-points) on 16 vCPUs, summing to 3.9 h.", "HSE06 single point (34 atoms, 4 k-points, spin-polarised): 5.1 min on 16 vCPUs (Intel Xeon).", "HSE06 DFPT permittivity and Born charges with their ground state (34 atoms, 4 k-points, spin-polarised): 27 min on 32 vCPUs (AMD EPYC).", "PBEsol+U single point, 2 runs (34 atoms, spin-polarised): 31 s (3×3×3 k-mesh) and 85 s (64 k-points) on 16 vCPUs (AMD EPYC).", "PBEsol+U single point with band energies, 2 runs (34 atoms, 64 k-points, spin-polarised): 2.3 min (bands at 40 k-points) and 2.8 min (bands at 53 k-points) on 16 vCPUs (AMD EPYC).", "PBEsol+U DFPT permittivity and Born charges with their ground state, 2 runs (34 atoms, spin-polarised): 2.9 min (4 k-points) and 8.6 min (3×3×3 k-mesh, 4×4×4 k-mesh for the field's response in a reduced basis) on 16 vCPUs (AMD EPYC).", "r²SCAN single point with Berry-phase polarisation, with its SCF unconverged (34 atoms, 48 k-points, spin-polarised): 6.7 min on 16 vCPUs (AMD EPYC).", "Together these used 105 vCPU-hours."]}}